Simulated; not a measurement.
{"formula": "Sr3Al2As4", "space_group": "Pnnm", "property": "spin–orbit splittings at the band edges", "method": {"name": "r²SCAN with spin–orbit coupling", "program": "dft", "known_error": "In our tests on 11 semiconductors with no atom heavier than tellurium, r²SCAN's split-off energies were typically 5% under the measured ones (in Carrier and Wei, arXiv:cond-mat/0403409), while its gaps are usually too narrow, and its spin splittings have had only one test against measurement (Sakano et al., arXiv:1205.3005)."}, "notes": ["The bands, and so the gap, were made self-consistent with spin–orbit coupling, with no atom moved.", "The crystal has an inversion, which with time reversal keeps every level twofold, so no band's spins are split."], "caution": "The crystal's structure or ground state is in some doubt; see the notes after the results.", "structure": {"cell": {"a": 7.084, "b": 16.2, "c": 4.217}, "sites": [["Sr", "2a", 0, 0, 0], ["Sr", "4g", 0.2983, 0.2027, 0], ["Al", "4g", 0.1204, 0.4203, 0], ["As", "4g", 0.2253, 0.5659, 0], ["As", "4g", 0.2644, 0.8426, 0]], "relaxed_in": "r²SCAN+rVV10", "starting_structure": "a calculated one from the Alexandria database"}, "values": {"r²SCAN_gap_without_the_coupling_eV": 1.02, "r²SCAN_gap_with_the_coupling_eV": 0.99, "valence_top_at": "Γ", "conduction_bottom_at": "Γ", "valence_spin_splitting_meV": 0, "valence_spin_splitting_coefficient_α_eV_Å": 0, "conduction_spin_splitting_meV": 0, "conduction_spin_splitting_coefficient_α_eV_Å": 0}, "ground_state": {"method": "r²SCAN+rVV10", "program": "dft", "energy_above_hull_meV_per_atom": 23, "magnetic_order": "none"}, "notes_on_the_results": {"notes": ["Without the coupling, neither edge is a threefold level that lies clear of the other bands, so no split-off energy is given.", "The remaining notes are on the crystal's structure and ground state.", "The crystal lies 23 meV per atom above another structure of this formula, one from the Materials Project in space group C2/c.", "At its size, the gap in r²SCAN+rVV10 is typically 20 to 40% too narrow, by our tests, and can be under half the real one."]}, "run_times": {"this_property": ["r²SCAN single point, 2 runs (18 atoms): 11 s (24 k-points) and 23 s (84 k-points) on 4 vCPUs (AMD EPYC).", "r²SCAN single point with band energies (18 atoms, 24 k-points, bands at 44 k-points): 13 s on 16 vCPUs (AMD EPYC).", "r²SCAN single point with band energies (18 atoms, 24 k-points, bands at 4 k-points): 14 s on 4 vCPUs (AMD EPYC).", "r²SCAN+SOC single point with band energies (18 atoms, 24 k-points, with a search for the band edges over many further k-points): 22 s on 16 vCPUs (AMD EPYC).", "Together these used 13 vCPU-minutes."]}}